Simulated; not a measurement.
{"material": "amorphous Si₀.₇Ga₀.₃O₁.₁₃N₀.₄₈ on GaN", "family": "amorphous insulators on GaN and silicon carbide", "design": {"channel": "GaN", "host": "Si", "guest": "Ga", "share": 0.3, "nitrogen": 0.3}, "what": "one cell of amorphous Si₀.₇Ga₀.₃O₁.₁₃N₀.₄₈", "formula": "Ga14N22O54Si33", "method": "Quenched from the melt with the learned potential PET-MAD, which also gave the vibrations, and relaxed with its cell in r²SCAN (our DFT code). The gap with vibrations is from one snapshot, so its difference from the gap at rest is noisy. A gap is at Γ. It passes over one filled level for every 20 anions, and up to as many empty ones that are spread over fewer than ten atoms. The optical permittivity is from r²SCAN in VASP.", "check_against_measurements": {"summary": "Barriers for holes were compared with 18 photoemission values from three groups, mostly of simple oxides on GaN. A change of insulator within one group's values was 0.63 eV off, against 1.03 eV for predicting no change, but among the metal oxides alone it was hardly better than predicting no change. Barriers for electrons failed the same check (1.6 eV off, no better than no change), and oxynitrides, the interface's own dipole and the other properties are unchecked.", "properties": {"barrier for holes": {"bar": "missed, with an error in a change of 0.63 eV, where 0.5 was allowed and predicting no change gives 1.03", "least_change_taken_as_resolved": "0.65 eV"}}, "failed": {"barrier for electrons": "an error in a change of 1.63 eV, against a bar of 0.50 and 1.60 for predicting no change"}}, "known_limit": "Against 12 measured cases on GaN and SiC, ten of this method's conduction edges were within about 0.8 eV, as often high as low. MgO's was about 3 eV too low, and that of an oxide of Al and Ti 1.5 eV too high. So a change in the barrier for electrons between insulators was no better than predicting none.", "caveats": ["By our own rule, a cell is partly crystallised if its cations' strongest Bragg peak is over half a perfect crystal's. Glassy ones have 0.15 to 0.4 of it, and some lie between.", "The hybrid's gaps of these glasses can miss those of real films by about 2 eV either way. Silica's is 9.9 eV against a measured 8.9 (Afanas'ev and Stesmans, 2000), and MgO's barriers on GaN are 2.3 eV for holes and 0.1 for electrons, against a measured 1.2 and 2.8 (Supardan and colleagues, 2019)."], "quench_ps": 13.8, "partly_crystallised": false, "density_g_cm3": 2.894, "optical_permittivity_zz": 2.73, "gap_ev": {"r2scan": 3.315, "hse06": 4.344, "dielectric_dependent_pbe0": 6.185, "dielectric_dependent_pbe0_with_vibrations": 6.171}, "cations": {"Ga": {"anions_around": 3.929, "median_bond_angstrom": 1.889}, "Si": {"anions_around": 3.97, "median_bond_angstrom": 1.657}}, "largest_force_left_ev_angstrom": 0.032, "structure_from_learned_potential": {"lattice_angstrom": [[12.135, 0.0, 0.0], [0.0, 12.135, 0.0], [0.0, 0.0, 12.135]], "sites_fractional": [["Si", 0.8462, 0.1806, 0.5903], ["O", 0.9448, 0.1424, 0.9346], ["O", 0.0653, 0.5516, 0.9575], ["N", 0.7703, 0.9985, 0.8886], ["Si", 0.0807, 0.8787, 0.9004], ["Ga", 0.6777, 0.7813, 0.245], ["O", 0.8417, 0.0297, 0.0858], ["Si", 0.8869, 0.2523, 0.8861], ["Si", 0.5346, 0.3492, 0.3749], ["Si", 0.0731, 0.2561, 0.5209], ["Si", 0.4362, 0.7496, 0.2893], ["O", 0.822, 0.4641, 0.1514], ["O", 0.4419, 0.7962, 0.1544], ["O", 0.0433, 0.354, 0.4336], ["O", 0.1874, 0.3942, 0.822], ["Si", 0.5085, 0.3418, 0.7848], ["Si", 0.6847, 0.9859, 0.282], ["N", 0.8793, 0.5174, 0.7464], ["Ga", 0.2248, 0.8698, 0.3881], ["Si", 0.2795, 0.943, 0.6614], ["N", 0.7163, 0.6555, 0.8049], ["Si", 0.8855, 0.0239, 0.9604], ["O", 0.214, 0.3574, 0.2984], ["N", 0.4036, 0.0225, 0.1652], ["N", 0.1567, 0.006, 0.3499], ["O", 0.6188, 0.4243, 0.4512], ["O", 0.8401, 0.105, 0.7027], ["O", 0.5258, 0.5921, 0.9227], ["O", 0.6825, 0.5347, 0.6277], ["N", 0.7626, 0.1012, 0.2674], ["O", 0.1749, 0.9769, 0.1214], ["N", 0.0695, 0.7273, 0.5762], ["O", 0.2147, 0.1548, 0.1857], ["Si", 0.7378, 0.5619, 0.131], ["O", 0.4471, 0.4265, 0.0472], ["O", 0.9969, 0.5301, 0.5501], ["O", 0.7234, 0.7974, 0.9888], ["N", 0.7461, 0.1431, 0.5056], ["O", 0.4773, 0.5521, 0.5463], ["Ga", 0.4591, 0.0996, 0.9393], ["Si", 0.2303, 0.0753, 0.448], ["N", 0.3388, 0.0301, 0.7513], ["N", 0.4079, 0.3839, 0.422], ["Si", 0.7829, 0.7058, 0.9232], ["Si", 0.7101, 0.3245, 0.9357], ["Si", 0.4223, 0.5066, 0.9433], ["O", 0.2401, 0.8219, 0.703], ["Ga", 0.0414, 0.6824, 0.0368], ["Ga", 0.1445, 0.5767, 0.5948], ["Si", 0.5554, 0.4038, 0.1211], ["O", 0.8382, 0.3131, 0.615], ["O", 0.5327, 0.3583, 0.2406], ["O", 0.5453, 0.3719, 0.6606], ["N", 0.1575, 0.7367, 0.3456], ["O", 0.5835, 0.2272, 0.3864], ["Ga", 0.9352, 0.4177, 0.6433], ["O", 0.0042, 0.3913, 0.2254], ["O", 0.6126, 0.5219, 0.1409], ["Si", 0.3856, 0.5231, 0.4504], ["Ga", 0.1944, 0.5353, 0.8714], ["O", 0.973, 0.926, 0.9593], ["N", 0.2515, 0.5505, 0.4922], ["O", 0.5766, 0.0147, 0.3652], ["O", 0.1134, 0.5456, 0.3192], ["Ga", 0.2973, 0.2781, 0.3974], ["Ga", 0.7456, 0.2142, 0.37], ["O", 0.6419, 0.4227, 0.8581], ["Si", 0.1259, 0.0556, 0.2238], ["Si", 0.5815, 0.4704, 0.5711], ["N", 0.4915, 0.2131, 0.827], ["O", 0.0401, 0.8253, 0.782], ["O", 0.7381, 0.5823, 0.9885], ["O", 0.0824, 0.3317, 0.6406], ["Si", 0.781, 0.6004, 0.6889], ["O", 0.3464, 0.1214, 0.3846], ["Si", 0.2446, 0.0793, 0.8498], ["O", 0.1729, 0.1807, 0.7926], ["Si", 0.9556, 0.6626, 0.5298], ["Ga", 0.4236, 0.0016, 0.3205], ["N", 0.6259, 0.9225, 0.1633], ["Si", 0.041, 0.6721, 0.3034], ["Si", 0.647, 0.5599, 0.8837], ["O", 0.7533, 0.8817, 0.3289], ["O", 0.5626, 0.7191, 0.3163], ["Si", 0.1148, 0.2977, 0.7739], ["O", 0.472, 0.1133, 0.566], ["Ga", 0.9851, 0.5864, 0.8288], ["Ga", 0.5983, 0.1088, 0.4947], ["O", 0.1591, 0.979, 0.8657], ["Ga", 0.6711, 0.9401, 0.9959], ["N", 0.308, 0.1071, 0.972], ["Si", 0.7351, 0.089, 0.7883], ["O", 0.8716, 0.2445, 0.1421], ["O", 0.8137, 0.3394, 0.3282], ["N", 0.3677, 0.6201, 0.3347], ["O", 0.8392, 0.6805, 0.5962], ["Si", 0.095, 0.4041, 0.3197], ["O", 0.1318, 0.7816, 0.9747], ["O", 0.3101, 0.571, 0.9536], ["Si", 0.8708, 0.1157, 0.1836], ["O", 0.7652, 0.675, 0.1859], ["O", 0.9151, 0.694, 0.9253], ["O", 0.9858, 0.3045, 0.8132], ["N", 0.5189, 0.9648, 0.9781], ["Si", 0.8756, 0.3579, 0.2132], ["N", 0.1334, 0.6178, 0.7504], ["O", 0.9429, 0.6735, 0.3953], ["N", 0.7484, 0.2201, 0.8521], ["Ga", 0.4799, 0.102, 0.7109], ["O", 0.8387, 0.3595, 0.9571], ["O", 0.6233, 0.0524, 0.7299], ["Si", 0.12, 0.7566, 0.7013], ["O", 0.4235, 0.4319, 0.8311], ["O", 0.9738, 0.1691, 0.5393], ["O", 0.9971, 0.0897, 0.2201], ["Si", 0.2315, 0.6215, 0.3701], ["O", 0.0029, 0.6802, 0.1783], ["Si", 0.2822, 0.0653, 0.1057], ["Si", 0.4879, 0.9212, 0.114], ["N", 0.1954, 0.2029, 0.4932], ["O", 0.6352, 0.3216, 0.0466], ["N", 0.2468, 0.9652, 0.5342], ["N", 0.3764, 0.8568, 0.359]]}, "structure_after_r2scan": {"lattice_angstrom": [[12.216, -0.111, 0.003], [-0.111, 11.934, 0.334], [0.003, 0.334, 12.112]], "sites_fractional": [["Si", 0.8515, 0.172, 0.5926], ["O", 0.9454, 0.1509, 0.9414], ["O", 0.0576, 0.5403, 0.9602], ["N", 0.7675, 0.0149, 0.9129], ["Si", 0.0739, 0.8748, 0.8944], ["Ga", 0.6732, 0.7778, 0.2489], ["O", 0.8726, 0.0199, 0.1045], ["Si", 0.8874, 0.2612, 0.8869], ["Si", 0.5366, 0.3484, 0.3769], ["Si", 0.0768, 0.2541, 0.523], ["Si", 0.4321, 0.7497, 0.2936], ["O", 0.8229, 0.4704, 0.1452], ["O", 0.4357, 0.7986, 0.1588], ["O", 0.0425, 0.3504, 0.4292], ["O", 0.1883, 0.3905, 0.8229], ["Si", 0.5085, 0.3446, 0.7793], ["Si", 0.6849, 0.9848, 0.2811], ["N", 0.8726, 0.5137, 0.7422], ["Ga", 0.2272, 0.8692, 0.3941], ["Si", 0.2835, 0.9399, 0.6686], ["N", 0.7164, 0.6586, 0.7965], ["Si", 0.8895, 0.0267, 0.9728], ["O", 0.2141, 0.3653, 0.2936], ["N", 0.4025, 0.028, 0.1669], ["N", 0.1611, 0.0088, 0.3563], ["O", 0.6177, 0.4364, 0.4413], ["O", 0.8424, 0.1034, 0.7134], ["O", 0.5209, 0.593, 0.9155], ["O", 0.6829, 0.5443, 0.6168], ["N", 0.7644, 0.1025, 0.2655], ["O", 0.1685, 0.9858, 0.1298], ["N", 0.0769, 0.7305, 0.5727], ["O", 0.2211, 0.1636, 0.186], ["Si", 0.7312, 0.5624, 0.1285], ["O", 0.4492, 0.4156, 0.0422], ["O", 0.9969, 0.5323, 0.5495], ["O", 0.7197, 0.7979, 0.9761], ["N", 0.757, 0.1257, 0.5067], ["O", 0.4765, 0.5573, 0.5391], ["Ga", 0.4551, 0.1025, 0.9397], ["Si", 0.2349, 0.0757, 0.4528], ["N", 0.339, 0.0309, 0.7551], ["N", 0.4105, 0.3839, 0.4221], ["Si", 0.7797, 0.7071, 0.9149], ["Si", 0.7119, 0.3296, 0.9331], ["Si", 0.4198, 0.5008, 0.9375], ["O", 0.2423, 0.8153, 0.7129], ["Ga", 0.032, 0.6705, 0.035], ["Ga", 0.1441, 0.5733, 0.5973], ["Si", 0.5547, 0.3935, 0.1203], ["O", 0.8404, 0.3079, 0.6035], ["O", 0.5297, 0.3408, 0.2411], ["O", 0.547, 0.3763, 0.6542], ["N", 0.1581, 0.7399, 0.342], ["O", 0.5931, 0.2299, 0.4053], ["Ga", 0.9302, 0.4159, 0.6427], ["O", 0.006, 0.3978, 0.2187], ["O", 0.6092, 0.5138, 0.1439], ["Si", 0.3831, 0.5226, 0.449], ["Ga", 0.188, 0.5298, 0.8758], ["O", 0.9667, 0.9252, 0.9461], ["N", 0.2493, 0.5453, 0.4938], ["O", 0.579, 0.015, 0.3627], ["O", 0.111, 0.5483, 0.3189], ["Ga", 0.2978, 0.2818, 0.3922], ["Ga", 0.7499, 0.2099, 0.372], ["O", 0.6376, 0.4257, 0.8541], ["Si", 0.1285, 0.0657, 0.2311], ["Si", 0.5828, 0.4788, 0.5614], ["N", 0.4932, 0.2126, 0.8228], ["O", 0.0384, 0.8244, 0.7754], ["O", 0.728, 0.5825, 0.9852], ["O", 0.0861, 0.333, 0.6365], ["Si", 0.7809, 0.6045, 0.6826], ["O", 0.3509, 0.1251, 0.3876], ["Si", 0.2437, 0.078, 0.8495], ["O", 0.1686, 0.1772, 0.7877], ["Si", 0.9608, 0.6691, 0.5274], ["Ga", 0.4252, 0.0053, 0.3243], ["N", 0.6233, 0.9233, 0.1637], ["Si", 0.0407, 0.6774, 0.3007], ["Si", 0.641, 0.5637, 0.8775], ["O", 0.7502, 0.8766, 0.3305], ["O", 0.5568, 0.7151, 0.3208], ["Si", 0.1149, 0.2978, 0.7704], ["O", 0.4827, 0.0792, 0.5703], ["Ga", 0.9774, 0.5765, 0.8295], ["Ga", 0.6085, 0.0927, 0.4995], ["O", 0.1593, 0.9742, 0.865], ["Ga", 0.6634, 0.9376, 0.9994], ["N", 0.3044, 0.1089, 0.9708], ["Si", 0.7373, 0.0955, 0.7989], ["O", 0.8743, 0.2491, 0.1384], ["O", 0.8174, 0.3391, 0.3247], ["N", 0.3614, 0.6198, 0.3324], ["O", 0.8461, 0.6895, 0.5928], ["Si", 0.0944, 0.4058, 0.315], ["O", 0.1226, 0.7753, 0.9728], ["O", 0.3077, 0.5615, 0.9518], ["Si", 0.8795, 0.1188, 0.1901], ["O", 0.7553, 0.6766, 0.1812], ["O", 0.9099, 0.6873, 0.9215], ["O", 0.9854, 0.3123, 0.8071], ["N", 0.5127, 0.9649, 0.9795], ["Si", 0.878, 0.3616, 0.2081], ["N", 0.1256, 0.6121, 0.7522], ["O", 0.9446, 0.6812, 0.3928], ["N", 0.7517, 0.2309, 0.8483], ["Ga", 0.4856, 0.0973, 0.7145], ["O", 0.8399, 0.3692, 0.9531], ["O", 0.6278, 0.0523, 0.7431], ["Si", 0.1197, 0.7546, 0.7011], ["O", 0.4232, 0.4322, 0.824], ["O", 0.9803, 0.1622, 0.5491], ["O", 0.0042, 0.1103, 0.2379], ["Si", 0.2273, 0.621, 0.3697], ["O", 0.9983, 0.6818, 0.1767], ["Si", 0.2804, 0.0706, 0.1078], ["Si", 0.4831, 0.9253, 0.1168], ["N", 0.1985, 0.2033, 0.4943], ["O", 0.6388, 0.3195, 0.046], ["N", 0.253, 0.9607, 0.5395], ["N", 0.3774, 0.8562, 0.3637]]}, "run_times": ["r²SCAN and HSE06 on the channel's crystal in our DFT code (4 atoms): 11 s on 16 vCPUs (Intel Xeon).", "melt, quench and vibrations of the glass with PET-MAD, 6 runs (123 atoms): 2,145 to 3,449 s each on 4 vCPUs (AMD EPYC).", "r²SCAN relaxation of the glass in our DFT code, 6 runs (123 atoms): 153 to 529 s each on 16 vCPUs (AMD EPYC, Intel Xeon).", "levels of the glass in our DFT code, once with HSE06 and twice with dielectric-dependent PBE0, 6 runs (123 atoms): 252 to 461 s each on 16 vCPUs (AMD EPYC, Intel Xeon).", "melt and quench of the insulator on the channel with PET-MAD, 10 runs (306 atoms): 658 to 2,105 s each on 16 vCPUs (AMD EPYC, Intel Xeon).", "r²SCAN relaxation of the stack in our DFT code, 10 runs (396 atoms): 363 to 963 s each on 16 vCPUs (AMD EPYC, Intel Xeon)."]}